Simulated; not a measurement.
{"formula": "ZrTi2Pd4Sb4", "space_group": "I-42m", "property": "electric field gradients and quadrupole couplings", "method": {"name": "r²SCAN", "program": "dft", "known_error": "In our tests on 74 crystals, 83 quadrupole couplings of various elements lay typically 10% from the measured ones, and within 25% four times in five, though small ones can be far off."}, "notes": ["The gradients are for atoms at rest. Vzz is the tensor's principal value of largest size. A coupling is the size of eQVzz/h, for the isotope's tabulated quadrupole moment Q (Stone, IAEA, INDC(NDS)-0833, 2021). A site's number counts its element's sites in the structure's order.", "Spin–orbit coupling is left out, which can move the gradients at and beside Sb. In our tests it moved some heavy elements' by next to nothing, and Bi's in Bi₂Se₃ by over half."], "caution": "Some of these results are doubtful; see the notes after them.", "values": {"sites": {"Zr": {"Vzz_1e21_V_per_m2": -2.05, "asymmetry": 0.0, "isotope": "91Zr", "quadrupole_coupling_size_MHz": 8.73, "highest_NQR_line_MHz": 2.62}, "Ti": {"Vzz_1e21_V_per_m2": 0.32, "asymmetry": 0.0, "isotope": "49Ti", "quadrupole_coupling_size_MHz": 1.89, "highest_NQR_line_MHz": 0.405}, "Pd": {"Vzz_1e21_V_per_m2": null}, "Sb1": {"Vzz_1e21_V_per_m2": -6.17, "asymmetry": 0.63, "Vzz_axis": "at right angles to c", "isotope": "121Sb", "quadrupole_coupling_size_MHz": 81.0, "highest_NQR_line_MHz": 22.8}, "Sb2": {"Vzz_1e21_V_per_m2": 7.71, "asymmetry": 0.87, "Vzz_axis": "at right angles to c", "isotope": "121Sb", "quadrupole_coupling_size_MHz": 101, "highest_NQR_line_MHz": 27.4}}}, "structure": {"cell": {"a": 6.244, "c": 12.281}, "sites": [["Zr", "2a", 0, 0, 0], ["Ti", "4d", 0, 0.5, 0.25], ["Pd", "8i", 0.2415, 0.2415, 0.1325], ["Sb", "4c", 0, 0.5, 0], ["Sb", "4e", 0, 0, 0.2607]], "relaxed_in": "r²SCAN", "starting_structure": "a calculated one from the Open Quantum Materials Database"}, "ground_state": {"method": "r²SCAN", "program": "dft", "energy_above_hull_meV_per_atom": 9, "magnetic_order": "none"}, "notes_on_the_results": {"notes": ["In 10²¹ V/m², Vzz comes out as −3.32 (asymmetry 0.59) at Pd. That isn't given as a value, since it's what is left of large parts that cancel, on which our codes have disagreed.", "By Löwdin's projections, Sb1's p orbital along the axis of Vzz holds 1.28 electrons, and the two across it 1.25 each on average; Sb2's p orbital along the axis of Vzz holds 1.21 electrons, and the two across it 1.27 each on average. These counts move charge from anions to cations, so they compare only between sites with like neighbours, and to about 0.03 electron. In our tests an imbalance of under 0.2 electron followed the gradient poorly.", "Where the asymmetry is near 1, Vzz's sign and axis say little.", "The remaining notes are on the crystal's structure and ground state.", "Without spin–orbit coupling, a narrow gap in r²SCAN of a compound of Sb, Te, Hg or Tl can be too wide as well as too narrow."]}, "run_times": {"this_property": ["r²SCAN single point with electric field gradients (11 atoms, 144 k-points): 22 s on 4 vCPUs (AMD EPYC).", "r²SCAN single point (11 atoms, 144 k-points): 28 s on 4 vCPUs (AMD EPYC).", "Together these used 3.3 vCPU-minutes."]}}